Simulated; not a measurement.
{"formula": "CaCuAgSn2", "space_group": "I-4m2", "property": "Mössbauer parameters", "of": {"nucleus": "119Sn"}, "method": {"name": "r²SCAN", "program": "dft", "known_error": "In our tests its isomer shifts missed 27 measured ones by 0.12 mm/s on average, and its splittings were typically a quarter off, and too large for tin(II)."}, "notes": ["The parameters are for atoms at rest. Velocities are for the γ ray of 23.87 keV. The splitting has the sign of eQVzz, for the excited level's tabulated quadrupole moment Q of −132 mb (Stone, IAEA, INDC(NDS)-0833, 2021).", "The isomer shift is against CaSnO₃ or SnO₂, from the density at the nucleus by a straight line that is fitted to the measured shifts of 27 sites. How well it ranks similar crystals hasn't been tested.", "Spin–orbit coupling is left out, which can move the gradients at and beside Sn. In our tests it moved some heavy elements' by next to nothing, and Bi's in Bi₂Se₃ by over half.", "The remaining notes are on the crystal's structure and ground state.", "r²SCAN puts grey tin, the reference for Sn, about 0.1 eV per atom too far below white tin, the metal (against the real difference in Mehl et al., arXiv:2010.07168). So a metal's formation energy can be about 0.1 eV too high for each Sn atom, as our fit to measured intermetallics also finds, with a wide scatter. That changes its energy above the hull only where elemental Sn is a competing phase."], "structure": {"cell": {"a": 4.477, "c": 11.49}, "sites": [["Ca", "2a", 0, 0, 0], ["Cu", "2c", 0, 0.5, 0.25], ["Ag", "2d", 0, 0.5, 0.75], ["Sn", "4e", 0, 0, 0.3785]], "relaxed_in": "r²SCAN", "starting_structure": "a calculated one from the Alexandria database"}, "values": {"sites": {"Sn": {"isomer_shift_mm_per_s": 1.85, "quadrupole_splitting_mm_per_s": -0.53, "Vzz_1e21_V_per_m2": 6.4, "asymmetry": 0.19, "Vzz_axis": "along c (towards a neighbouring Sn)"}}}, "ground_state": {"method": "r²SCAN", "program": "dft", "energy_above_hull_meV_per_atom": 71, "magnetic_order": "none"}, "notes_on_the_results": {"notes": ["By Löwdin's projections, Sn's valence shell holds 1.48 s and 3.28 p electrons, of which the p orbital along the axis of Vzz holds 0.95 electrons, and the two across it 1.16 each on average. These counts move charge from anions to cations, so they compare only between sites with like neighbours, and to about 0.03 electron. In our tests such counts followed large changes of a gradient, but not always those of about 10%. In a few test crystals an s electron was worth about +3.6 mm/s of shift, and a p electron −0.4."]}, "run_times": {"this_property": ["r²SCAN single point with electric field gradients (5 atoms, 3,888 k-points): 23 s on 16 vCPUs (Intel Xeon).", "r²SCAN single point with electric field gradients (5 atoms, 1,600 k-points): 41 s on 4 vCPUs (Intel Xeon).", "r²SCAN single point (5 atoms, 864 k-points): 56 s on 4 vCPUs (Intel Xeon).", "Together these used 13 vCPU-minutes."]}}